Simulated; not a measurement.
{"formula": "ZnS", "space_group": "P3m1", "property": "orbital make-up of the electronic states", "method": {"name": "r²SCAN, with Löwdin's projections of the states", "program": "our DFT code", "known_error": "In our tests on 61 crystals, our DFT code and VASP agreed within 0.05 eV on a centre and 1 point on a share nine times in ten, but another choice of orbitals often changes a share by 10 to 60% of itself, and typically moves a centre by 0.1 eV, or by 0.3 for an early metal's d and 0.7 for a metal's p."}, "notes": ["Our DFT code projects the states on free atoms' orbitals, made orthogonal by Löwdin's method, and our own script averages over energy, so counts and shares are approximate.", "A shell's centre is the mean energy of the middle 80% of its filled states, over all its element's atoms, and its marks are the means around their 10% and 90% points. Its count includes its share of the bonds, so a formally empty shell has one too.", "In our tests against measurement (in arXiv:1505.05245 and arXiv:2007.11150), r²SCAN put the d states of Zn and Cd 1.6 to 3.2 eV too high.", "Energies are from the valence-band top, and states are counted down to −17 eV. A shell may have gaps between its marks, so its centre is a mean and needn't be a level. Weight in a distant band can pull a mark far out, and the centre too.", "The shares of the highest filled and the lowest empty state are means over any states that are degenerate with them. Those within 0.3 eV can differ, since a flatter band nearby can outweigh that state.", "The remaining notes are on the crystal's structure and ground state.", "The gap in r²SCAN is typically 20 to 30% too narrow, by our tests."], "caution": "Some of these results are doubtful; see the notes after them.", "structure": {"cell": {"a": 3.81, "c": 74.732}, "sites": [["Zn", "1a", 0, 0, 0], ["Zn", "1a", 0, 0, 0.0834], ["Zn", "1a", 0, 0, 0.2083], ["Zn", "1a", 0, 0, 0.2917], ["Zn", "1a", 0, 0, 0.4166], ["Zn", "1a", 0, 0, 0.5833], ["Zn", "1a", 0, 0, 0.75], ["Zn", "1a", 0, 0, 0.8334], ["Zn", "1b", "1/3", "2/3", 0.0417], ["Zn", "1b", "1/3", "2/3", 0.1667], ["Zn", "1b", "1/3", "2/3", 0.3333], ["Zn", "1b", "1/3", "2/3", 0.4583], ["Zn", "1b", "1/3", "2/3", 0.5417], ["Zn", "1b", "1/3", "2/3", 0.6666], ["Zn", "1b", "1/3", "2/3", 0.7917], ["Zn", "1b", "1/3", "2/3", 0.9167], ["Zn", "1c", "2/3", "1/3", 0.125], ["Zn", "1c", "2/3", "1/3", 0.25], ["Zn", "1c", "2/3", "1/3", 0.375], ["Zn", "1c", "2/3", "1/3", 0.5], ["Zn", "1c", "2/3", "1/3", 0.6249], ["Zn", "1c", "2/3", "1/3", 0.7083], ["Zn", "1c", "2/3", "1/3", 0.875], ["Zn", "1c", "2/3", "1/3", 0.9584], ["S", "1a", 0, 0, 0.0522], ["S", "1a", 0, 0, 0.1771], ["S", "1a", 0, 0, 0.2605], ["S", "1a", 0, 0, 0.3854], ["S", "1a", 0, 0, 0.5521], ["S", "1a", 0, 0, 0.7187], ["S", "1a", 0, 0, 0.8021], ["S", "1a", 0, 0, 0.9688], ["S", "1b", "1/3", "2/3", 0.0104], ["S", "1b", "1/3", "2/3", 0.1354], ["S", "1b", "1/3", "2/3", 0.3021], ["S", "1b", "1/3", "2/3", 0.427], ["S", "1b", "1/3", "2/3", 0.5104], ["S", "1b", "1/3", "2/3", 0.6353], ["S", "1b", "1/3", "2/3", 0.7604], ["S", "1b", "1/3", "2/3", 0.8854], ["S", "1c", "2/3", "1/3", 0.0938], ["S", "1c", "2/3", "1/3", 0.2187], ["S", "1c", "2/3", "1/3", 0.3438], ["S", "1c", "2/3", "1/3", 0.4687], ["S", "1c", "2/3", "1/3", 0.5937], ["S", "1c", "2/3", "1/3", 0.6771], ["S", "1c", "2/3", "1/3", 0.8438], ["S", "1c", "2/3", "1/3", 0.9272]], "relaxed_in": "r²SCAN", "starting_structure": "a calculated one from the Materials Project"}, "values": {"filled_shells": {"Zn 3d": {"electrons_per_atom": 10.0, "centre_eV": -6.13, "lower_mark_eV": -6.5, "upper_mark_eV": -5.2}, "S 3p": {"electrons_per_atom": 5.2, "centre_eV": -2.63, "lower_mark_eV": -5.8, "upper_mark_eV": -0.8}}, "shares_within_0.3_eV_of_the_valence_band_top_percent": {"S 3p": 88, "Zn 3d": 10, "the rest": 2}, "shares_within_0.3_eV_of_the_conduction_band_bottom_percent": {"S 3p": 5, "the rest": 95}, "shares_of_the_highest_filled_state_percent": {"S 3p": 89, "Zn 3d": 10, "the rest": 1}, "shares_of_the_lowest_empty_state_percent": {"the rest": 100}}, "ground_state": {"method": "r²SCAN", "program": "our DFT code", "energy_above_hull_meV_per_atom": 0, "magnetic_order": "none"}, "notes_on_the_results": {"notes": ["The rest of the states lies in shells that aren't named, such as most elements' outer s, or in no orbital, as between the atoms. At the conduction-band bottom it is so large that the named shells are a poor description. Most metals' empty p shells aren't projected on, so their neighbours' counts and shares take in part of that weight."]}, "run_times": {"this_property": ["Our DFT code, r²SCAN single point with density of states (48 atoms, 192 k-points, 867-point k-mesh for the density of states): 10 min on 16 vCPUs (Intel Xeon)."]}}